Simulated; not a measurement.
{"material": "amorphous Ge₁₇Sb₁₃As₉Se₆₁", "family": "selector and phase-change alloys", "design": {"base": "Se", "second": "Ge", "second_percent": 17, "third": "As", "third_percent": 9, "fourth": "Sb", "fourth_percent": 13}, "nominal_atomic_percent": {"As": 9.0, "Ge": 17.0, "Sb": 13.0, "Se": 61.0}, "method": "One cell of this glass, which learned potentials quenched from the melt and DFT then relaxed. One cell's values scatter about the glass's. The melts were cooled under a load, which was chosen to bring six trial glasses near their measured densities. So fast a quench leaves more disorder than a real glass has, and the composition may really crystallise or unmix. VASP then calculated the cells in r²SCAN+rVV10 at one k-point, without spin. A cell counts as relaxed if no force is over 0.15 eV/Å. A learned potential proposes how the ions follow a strain or a field, and directions in which it slides are pinned. That can leave one cell's modulus a fifth too high. The moduli are Voigt's averages, an upper bound. Neighbours are counted within 0.4 Å of the sum of their covalent radii but not across four-membered rings, and their means are over the atoms. The mean bond length averages each kind of bond's median. The formation energy is from the elements' crystals and molecules, whose runs had their own cutoff and k-meshes, with no correction. The electrons' responses are plain r²SCAN's. The spectrum is of independent electrons on a finer mesh, with the empty bands raised by HSE06's shift. Tauc's line is fitted where α is 100,000 to 400,000 per cm. The index is at 1550 nm, from that spectrum alone. The index leaves out the defects' absorption, below the Tauc gap or under 0.25 eV in r²SCAN. A nearly gapless cell's index can be a fifth from the others'.", "check_against_measurements": {"summary": "Against measurements on chalcogenide films and glasses, this method's mean error, and its root-mean-square error in a change, were: density 3% low and 4% (32 cases, and 1 with no value); Young's modulus 14% low and 20% (32 cases); index 7% high and 11% (18 cases); dielectric constant κ 4% high and 24% (8 cases, and 2 with no value); Tauc gap 22% low and 29% (27 cases). Over amorphous materials of all sorts, they were 1% high and 2% for 50 bond lengths, and 1% high and 13% for 53 coordination numbers. Between like materials the Tauc gap did no better than predicting no change. There were too few cases to judge dielectric constant κ. No formation energy or thermal conductivity was compared.", "properties": {"density": {"bar": "met", "least_change_taken_as_resolved": "10%"}, "Young's modulus": {"bar": "missed, with an error in a change of 20%, against a bar of 13% and 44% for predicting no change", "least_change_taken_as_resolved": "22%"}, "refractive index": {"bar": "missed, with an error in a change of 11%, against a bar of 3.5% and 22% for predicting no change", "least_change_taken_as_resolved": "13%"}, "mean bond length": {"bar": "missed, with an error in a change of 2.7% among films, against a bar of 2% and 22% for predicting no change", "least_change_taken_as_resolved": "4%"}, "mean coordination number": {"bar": "missed, with an error in a change of 13% (15% among films), against a bar of 10% and 69% for predicting no change", "least_change_taken_as_resolved": "17%"}}, "failed": {"Tauc gap, between like materials": "an error in a change of 29%, against a bar of 9% and 24% for predicting no change"}}, "atoms_in_the_cell": {"As": 9, "Ge": 17, "Sb": 13, "Se": 61}, "density_g_per_cm3": 4.564, "youngs_modulus_gpa": 17.986, "mean_coordination": 2.54, "mean_bond_length_angstrom": 2.464, "formation_energy_ev_per_atom": -0.168, "bulk_modulus_gpa": 13.698, "shear_modulus_gpa": 7.02, "failures": [], "structure_from_the_learned_potential": {"cubic_cell_side_angstrom": 14.41, "positions_angstrom": {"As": [[8.226, 9.497, 6.164], [13.503, 7.392, 1.863], [2.145, 8.336, 2.315], [6.483, 1.676, 12.119], [8.296, 7.929, 9.336], [10.288, 6.252, 2.279], [13.853, 2.925, 0.228], [5.554, 11.375, 7.649], [13.914, 4.649, 12.814]], "Ge": [[0.025, 12.171, 1.937], [6.829, 5.436, 1.74], [9.473, 10.99, 3.639], [14.366, 14.26, 6.934], [8.531, 2.201, 9.581], [7.463, 13.854, 2.476], [1.703, 7.821, 10.78], [2.057, 0.629, 0.937], [2.854, 11.214, 10.188], [1.88, 9.148, 7.346], [1.96, 4.41, 12.465], [0.378, 0.594, 4.0], [8.128, 13.189, 13.894], [4.11, 3.974, 9.467], [12.649, 9.708, 1.837], [4.656, 3.074, 0.226], [3.06, 6.617, 5.109]], "Sb": [[7.267, 0.023, 6.155], [4.426, 3.105, 5.649], [4.963, 11.708, 12.51], [10.327, 3.683, 5.679], [11.449, 2.207, 2.675], [6.413, 8.763, 1.553], [10.515, 9.737, 12.228], [13.645, 12.795, 9.792], [10.043, 13.386, 10.893], [7.836, 5.618, 8.018], [14.361, 5.03, 9.236], [8.062, 6.887, 12.626], [13.439, 6.942, 5.768]], "Se": [[9.054, 2.392, 3.713], [7.978, 9.486, 12.849], [2.087, 11.449, 7.973], [6.114, 2.074, 9.738], [1.828, 2.046, 2.846], [13.961, 9.109, 7.107], [6.869, 2.603, 6.489], [6.836, 12.007, 1.082], [13.868, 10.643, 3.671], [3.107, 6.5, 12.125], [2.965, 7.646, 8.788], [9.605, 4.291, 9.339], [4.302, 0.726, 0.107], [0.884, 7.654, 0.308], [6.015, 3.919, 12.891], [1.475, 13.379, 5.311], [7.923, 11.401, 7.639], [2.296, 12.747, 1.612], [0.443, 0.968, 13.638], [1.161, 5.502, 6.007], [5.697, 14.338, 3.894], [11.457, 2.496, 0.097], [5.194, 13.686, 7.667], [3.967, 9.711, 1.507], [8.909, 1.849, 11.946], [12.566, 12.815, 7.422], [5.723, 3.441, 2.328], [13.19, 14.092, 2.493], [9.588, 13.361, 3.545], [1.587, 9.99, 11.75], [10.8, 10.968, 9.985], [4.905, 5.632, 6.191], [8.063, 0.892, 0.641], [2.596, 4.191, 0.346], [9.229, 5.992, 5.779], [3.184, 13.251, 11.328], [10.49, 10.103, 5.607], [10.335, 12.497, 13.517], [6.895, 7.049, 3.441], [13.692, 1.806, 5.712], [12.327, 5.511, 7.644], [5.101, 10.346, 10.186], [12.306, 0.175, 11.059], [11.808, 6.454, 0.439], [13.019, 3.539, 10.901], [5.755, 6.705, 14.394], [3.156, 6.224, 2.787], [7.02, 13.05, 11.769], [10.211, 7.39, 10.722], [11.859, 4.671, 3.627], [10.214, 9.744, 1.751], [8.989, 4.812, 0.916], [13.869, 7.243, 10.556], [6.479, 6.846, 10.58], [0.91, 0.29, 9.023], [2.686, 2.691, 11.05], [3.068, 2.563, 7.744], [9.404, 0.517, 8.267], [3.212, 8.988, 5.39], [7.183, 10.469, 4.153], [13.467, 11.095, 0.073]]}}, "structure_relaxed_by_dft": {"cubic_cell_side_angstrom": 14.46, "positions_angstrom": {"As": [[8.159, 9.598, 6.326], [13.688, 7.44, 1.851], [2.219, 8.273, 2.29], [6.5, 1.738, 12.219], [8.49, 7.9, 9.461], [10.5, 6.26, 2.332], [13.897, 2.99, 0.205], [5.581, 11.298, 7.225], [13.975, 4.68, 12.772]], "Ge": [[0.059, 12.26, 1.857], [6.945, 5.598, 1.788], [8.972, 10.812, 3.331], [14.307, 14.256, 6.955], [8.534, 2.177, 9.602], [7.571, 13.974, 2.463], [1.722, 7.807, 10.779], [2.085, 0.711, 0.981], [2.812, 11.16, 10.288], [1.867, 9.171, 7.389], [2.012, 4.472, 12.531], [0.292, 0.589, 3.985], [8.039, 13.241, 13.935], [4.179, 4.0, 9.487], [12.758, 9.721, 1.688], [4.676, 3.18, 0.292], [3.133, 6.634, 5.145]], "Sb": [[7.191, 14.396, 6.017], [4.559, 3.14, 5.714], [4.778, 11.876, 12.714], [10.357, 3.645, 5.664], [11.289, 2.115, 2.573], [6.43, 8.938, 1.539], [10.562, 10.185, 12.588], [13.6, 12.853, 9.9], [9.96, 13.57, 10.871], [7.962, 5.67, 7.988], [0.082, 4.857, 9.191], [8.474, 7.078, 12.73], [13.531, 6.848, 5.778]], "Se": [[8.966, 2.482, 3.702], [8.018, 9.672, 12.79], [2.083, 11.457, 8.044], [6.125, 2.005, 9.792], [1.763, 2.097, 2.909], [14.005, 9.037, 7.128], [6.965, 2.524, 6.607], [6.693, 12.186, 1.111], [13.934, 10.701, 3.55], [3.167, 6.547, 12.161], [3.023, 7.68, 8.806], [9.711, 4.17, 9.103], [4.362, 0.815, 0.238], [1.005, 7.575, 0.263], [5.995, 4.002, 12.966], [1.369, 13.403, 5.297], [7.832, 11.302, 8.048], [2.341, 12.874, 1.637], [0.514, 1.057, 13.682], [1.245, 5.449, 5.984], [5.759, 0.135, 3.811], [11.53, 2.558, 14.436], [5.058, 13.629, 7.309], [3.934, 9.75, 1.466], [8.904, 2.024, 11.99], [12.557, 12.778, 7.501], [5.817, 3.585, 2.353], [13.226, 14.179, 2.369], [9.552, 13.238, 3.491], [1.262, 9.966, 11.637], [10.791, 11.155, 10.148], [4.989, 5.685, 6.276], [8.152, 0.923, 0.58], [2.594, 4.257, 0.386], [9.331, 5.999, 5.741], [3.018, 13.269, 11.344], [10.26, 10.085, 5.312], [10.311, 12.618, 13.761], [7.047, 7.254, 3.462], [13.604, 1.745, 5.711], [12.475, 5.345, 7.639], [4.946, 10.228, 10.677], [12.257, 0.226, 11.134], [12.071, 6.266, 0.52], [13.246, 3.362, 10.911], [5.935, 6.827, 14.458], [3.382, 6.251, 2.832], [6.927, 13.091, 11.833], [10.407, 7.416, 10.84], [11.981, 4.487, 3.636], [10.41, 9.57, 1.584], [9.091, 4.907, 0.981], [13.992, 7.04, 10.511], [6.793, 6.712, 10.774], [0.809, 0.301, 9.026], [2.726, 2.752, 11.089], [3.155, 2.549, 7.762], [9.51, 0.409, 8.435], [3.173, 8.995, 5.412], [6.543, 10.797, 4.908], [13.648, 11.149, 14.416]]}}, "run_times": ["melt and quench on a learned NEP in LAMMPS, and an anneal on PET-MAD-S 1.6, 6 runs (100 atoms): 761 to 852 s each on 4 vCPUs (Intel Xeon).", "r²SCAN+rVV10 relaxation in VASP, 6 runs (100 atoms): 706 to 2,463 s each on 16 vCPUs (AMD EPYC, Intel Xeon).", "r²SCAN response to a field in VASP, 4 runs (100 atoms): 1,384 to 2,588 s each on 16 vCPUs (AMD EPYC, Intel Xeon).", "r²SCAN+rVV10 force constants in VASP, 4 runs (100 atoms): 590 to 664 s each on 16 vCPUs (AMD EPYC, Intel Xeon).", "r²SCAN+rVV10 elastic constants in VASP, 6 runs (100 atoms): 673 to 2,272 s each on 16 vCPUs (AMD EPYC, Intel Xeon).", "HSE06 levels in VASP, 4 runs (100 atoms): 214 to 247 s each on 16 vCPUs (AMD EPYC, Intel Xeon).", "r²SCAN optical spectrum in VASP, 4 runs (100 atoms): 505 to 663 s each on 16 vCPUs (AMD EPYC, Intel Xeon)."]}